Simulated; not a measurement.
{"material": "amorphous Sb₂₇Ge₁₇Te₅₀Se₆", "nominal_atomic_percent": {"Ge": 17.0, "Sb": 27.0, "Se": 6.0, "Te": 50.0}, "how_its_cells_were_made": "A learned potential (a NEP) cooled 6 melts of about 100 atoms (starting temperature 1200 K) at 0.7 to 6.3 K/ps, under 0.3 GPa, and another, PET-MAD, annealed them. VASP, in r²SCAN+rVV10 without spin, then relaxed each glass's atoms and volume at 0 K. The melts were cooled under a load, which was chosen to bring six trial glasses near their measured densities. So fast a quench leaves more disorder than a real glass has, and the composition may really crystallise or unmix.", "cell": "Number 3 of 6. One cell's values scatter about the glass's.", "atoms_in_the_cell": {"Ge": 17, "Sb": 26, "Se": 6, "Te": 49}, "structure": {"method": "A learned potential's quench, last relaxed in r²SCAN+rVV10 by our DFT code.", "cubic_cell_side_angstrom": 14.875, "positions_angstrom": {"Ge": [[11.9, 0.19, 13.66], [2.58, 8.14, 10.76], [6.62, 13.48, 11.91], [12.4, 11.13, 6.87], [3.79, 10.17, 14.17], [1.41, 5.96, 7.67], [0.9, 14.09, 3.76], [1.75, 10.82, 12.86], [9.02, 2.77, 13.17], [0.62, 7.03, 14.68], [10.81, 8.29, 9.34], [5.28, 1.74, 4.72], [10.33, 5.06, 7.33], [13.36, 3.88, 14.7], [3.58, 14.17, 14.58], [9.22, 10.76, 11.06], [10.29, 12.55, 4.15]], "Sb": [[12.79, 0.2, 6.72], [1.63, 10.22, 5.48], [11.17, 7.24, 1.84], [6.72, 7.93, 1.7], [14.66, 5.13, 11.19], [13.54, 10.45, 0.8], [4.24, 4.18, 1.83], [9.35, 0.8, 1.55], [8.3, 4.15, 3.54], [12.74, 9.31, 4.83], [6.54, 12.44, 6.58], [4.81, 2.57, 12.69], [11.74, 2.69, 10.34], [4.32, 12.37, 3.3], [4.07, 5.63, 7.27], [3.82, 3.49, 9.21], [4.61, 6.85, 14.82], [8.72, 10.64, 2.9], [13.01, 2.1, 3.21], [7.24, 5.8, 11.01], [11.19, 12.44, 10.21], [1.85, 6.38, 3.8], [10.03, 8.39, 4.26], [8.97, 9.04, 7.47], [0.28, 14.02, 11.76], [3.95, 14.02, 9.39]], "Se": [[0.08, 6.27, 5.66], [10.47, 13.77, 0.36], [0.8, 7.81, 9.06], [4.87, 12.03, 0.39], [2.85, 8.75, 0.95], [10.27, 0.93, 11.77]], "Te": [[10.08, 8.42, 11.84], [13.4, 0.43, 9.44], [12.73, 10.19, 9.37], [6.67, 14.09, 4.31], [2.78, 2.69, 14.76], [6.45, 0.43, 13.8], [10.84, 9.66, 0.43], [2.29, 5.89, 12.33], [8.06, 6.33, 7.82], [8.73, 6.35, 0.61], [4.65, 11.92, 11.39], [6.3, 2.34, 2.04], [10.28, 0.38, 4.17], [1.23, 11.71, 10.42], [5.56, 8.79, 12.9], [8.32, 11.96, 13.14], [7.2, 3.15, 5.96], [13.97, 14.7, 1.8], [12.28, 6.23, 8.65], [14.26, 8.17, 2.31], [14.63, 1.97, 5.52], [3.22, 14.85, 2.42], [6.69, 3.28, 9.88], [3.72, 1.41, 7.29], [1.04, 12.89, 14.37], [7.26, 10.25, 9.39], [10.97, 5.07, 4.83], [12.48, 12.48, 12.69], [10.05, 12.5, 6.83], [6.76, 14.66, 9.57], [9.93, 4.85, 11.67], [3.64, 8.28, 4.96], [6.49, 4.69, 13.64], [6.47, 6.26, 3.98], [14.86, 3.91, 1.93], [1.46, 11.45, 2.92], [14.41, 2.64, 12.66], [14.64, 9.1, 13.14], [14.52, 12.75, 6.97], [10.87, 3.07, 0.48], [3.44, 12.38, 6.2], [12.87, 6.24, 13.81], [0.51, 3.72, 8.77], [10.19, 2.52, 7.95], [2.99, 3.75, 4.37], [12.8, 11.86, 3.56], [6.88, 10.09, 5.08], [2.62, 0.8, 11.27], [4.75, 7.44, 9.31]]}}, "density": {"method": "The volume that VASP's r²SCAN+rVV10 gave after the learned potential's quench.", "known_error": "It was about 4% under the measured density in 32 chalcogenide glasses and films.", "g_per_cm3": 5.61}, "thermal_conductivity": {"method": "Calculated by the harmonic theory of Allen and Feldman, in r²SCAN+rVV10 without spin, by our plane-wave PAW DFT code. That relaxed the cell's atoms again at its volume, to 0.003 eV/Å, and found its force constants by perturbation theory, at 300 eV and Γ. They were interpolated to 4×4×4 wavevectors. The long-ranged forces of the Born charges are left out in this cell, where the filled and empty levels at that k-point, which may be a defect's, lie within 0.5 eV, and the levels there are smeared by 0.05 eV. A mode's diffusivity sums its couplings to the others by the heat flux, and we gave that sum's delta function a Gaussian's standard deviation of 0.29 meV, which is four spacings of the lower half of the modes. The modes have Bose–Einstein statistics, and the structure is frozen at every temperature. Anharmonicity, the long free paths of sound waves, any electrons' heat and a film's interfaces are left out.", "known_error": "It usually reads low, and it failed its check on changes. For about 35 chalcogenide glasses and films at room temperature, it gave a median of about 0.75 of the measured value, and 0.6 to 1.15 for eight in ten. Most bulk selenides read about 0.7, as did Ge₂Sb₂Te₅, the best-measured film, while one laboratory's films and two Te-rich glasses mostly read high. It followed the changes among bulk Ge–Ga–Se glasses, but among like tellurides it did worse than assuming none. Other temperatures are unchecked, and many such glasses soften or crystallise below 600 K.", "at_300_k_w_per_m_k": 0.148, "along_x_y_and_z_at_300_k_w_per_m_k": [0.142, 0.15, 0.154], "by_temperature_w_per_m_k": {"100 K": 0.139, "150 K": 0.145, "200 K": 0.147, "250 K": 0.148, "300 K": 0.148, "400 K": 0.149, "500 K": 0.149, "600 K": 0.149}}, "notes_on_the_results": {"remarks": ["5 of the 6 melts showed Bragg peaks at first, and ended amorphous only when cooled again, faster."]}, "run_times": ["r²SCAN+rVV10 relaxation, perturbation theory and Allen–Feldman sums in our DFT code (98 atoms): 1,067 s on 16 vCPUs (AMD EPYC)."]}